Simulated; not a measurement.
{"material": "amorphous Si₃₈Al₂₇Ca₁₉B₁₆ oxynitride with 38% N", "nominal_atomic_percent": {"Al": 11.54, "B": 6.84, "Ca": 8.12, "N": 21.76, "O": 35.51, "Si": 16.24}, "how_its_cells_were_made": "The learned potential PET-MAD-S 1.6 cooled 6 melts of about 100 atoms (starting temperature 4000 to 4400 K) at 110 to 120 K/ps, with its pressure corrected to DFT's, to 45% of their starting temperature, and then to 300 K in a few ps. VASP, in r²SCAN+rVV10 without spin, then relaxed each glass's atoms and volume at 0 K. Springs kept the hot anions from pairing. So fast a quench leaves more disorder than a real glass has, and the composition may really crystallise or unmix.", "caution": "Some of these results are doubtful; see the notes after them.", "cell": "Number 5 of 6. One cell's values scatter about the glass's.", "atoms_in_the_cell": {"Al": 12, "B": 7, "Ca": 8, "N": 21, "O": 35, "Si": 15}, "structure": {"method": "A learned potential's quench, last relaxed in r²SCAN+rVV10 by our DFT code.", "cubic_cell_side_angstrom": 10.732, "positions_angstrom": {"Al": [[1.14, 5.25, 7.4], [5.46, 6.35, 6.3], [2.06, 4.67, 3.07], [8.18, 3.39, 10.67], [9.32, 9.83, 7.25], [8.61, 2.72, 4.95], [4.44, 1.47, 3.15], [4.6, 4.37, 4.34], [2.34, 7.75, 5.42], [0.41, 2.6, 0.17], [8.96, 9.76, 1.29], [6.89, 3.93, 2.95]], "B": [[0.46, 7.78, 7.48], [5.08, 4.15, 8.09], [6.45, 1.8, 3.9], [1.48, 6.75, 3.34], [4.74, 7.55, 0.61], [2.97, 1.71, 0.54], [7.91, 8.1, 4.2]], "Ca": [[4.84, 4.9, 0.82], [10.44, 2.12, 7.19], [3.57, 7.27, 8.39], [1.93, 0.12, 8.35], [5.63, 1.39, 8.56], [8.13, 7.2, 8.34], [0.33, 8.13, 10.55], [5.01, 7.88, 3.56]], "N": [[5.92, 5.72, 4.51], [6.09, 9.82, 8.92], [7.46, 1.28, 4.73], [6.28, 0.89, 2.64], [4.6, 9.06, 0.54], [8.23, 4.26, 4.07], [10.26, 8.48, 8.07], [8.22, 1.57, 10.71], [4.52, 3.54, 9.27], [2.28, 2.94, 0.06], [1.62, 8.13, 3.7], [1.46, 7.02, 6.96], [8.02, 4.48, 9.17], [7.21, 9.14, 3.88], [0.98, 0.11, 3.65], [0.11, 1.6, 9.43], [6.83, 3.36, 1.23], [1.67, 2.99, 3.71], [5.56, 2.9, 3.79], [7.51, 5.64, 6.64], [2.45, 9.66, 6.0]], "O": [[5.47, 6.97, 1.6], [1.83, 5.91, 4.41], [1.12, 3.83, 6.42], [9.47, 6.61, 10.18], [4.03, 7.25, 5.62], [4.07, 0.53, 4.53], [1.69, 1.48, 5.94], [10.11, 2.06, 4.48], [10.33, 8.85, 2.0], [5.73, 0.78, 0.12], [0.15, 1.96, 1.75], [8.82, 0.18, 2.57], [8.82, 0.47, 8.21], [2.98, 0.56, 10.46], [7.8, 9.05, 6.87], [3.51, 1.66, 1.75], [4.68, 5.3, 7.51], [3.54, 3.65, 5.53], [4.12, 6.73, 10.44], [8.43, 6.96, 4.46], [3.86, 0.82, 7.35], [1.98, 9.49, 1.38], [9.75, 10.05, 10.48], [2.37, 8.97, 9.59], [1.3, 6.05, 2.16], [10.56, 10.55, 6.21], [2.17, 4.99, 8.83], [3.79, 4.74, 2.81], [9.95, 4.01, 0.05], [8.58, 3.14, 6.69], [5.33, 9.77, 6.21], [6.17, 3.43, 7.55], [5.83, 7.58, 7.56], [7.32, 9.41, 0.72], [10.35, 5.1, 8.2]], "Si": [[2.92, 3.79, 9.53], [6.24, 9.16, 7.42], [7.65, 4.19, 7.51], [0.48, 1.8, 3.31], [7.59, 5.54, 4.95], [3.05, 9.67, 0.17], [7.56, 0.03, 3.53], [6.02, 9.85, 10.59], [2.07, 3.02, 5.37], [3.92, 10.61, 6.02], [0.99, 9.37, 2.72], [9.4, 0.74, 9.72], [6.83, 1.59, 1.05], [1.22, 10.7, 5.36], [9.58, 5.13, 9.6]]}}, "density": {"method": "The volume that VASP's r²SCAN+rVV10 gave after the learned potential's quench.", "known_error": "It was 4% from the measured density (root mean square) in 45 oxide glasses and dense films.", "g_per_cm3": 2.68}, "thermal_conductivity": {"method": "Calculated by the harmonic theory of Allen and Feldman, in r²SCAN+rVV10 without spin, by our plane-wave PAW DFT code. That relaxed the cell's atoms again at its volume, to 0.003 eV/Å, and found its force constants by perturbation theory, at 500 eV and Γ. They were interpolated to 4×4×4 wavevectors, with the long-ranged forces of the Born charges. A mode's diffusivity sums its couplings to the others by the heat flux, and we gave that sum's delta function a Gaussian's standard deviation of 1.5 meV, which is four spacings of the lower half of the modes. The modes have Bose–Einstein statistics, and the structure is frozen at every temperature. Anharmonicity, the long free paths of sound waves, any electrons' heat and a film's interfaces are left out.", "known_error": "It usually reads low, and it failed its check on films. For about 55 bulk oxide glasses at room temperature, it gave a median 0.8 of the measured value, and 0.65 to 1.1 for eight in ten. About a quarter of those were measured as diffusivities, which we multiplied by our own heat capacities. For 19 oxide and nitride films the median was 0.8 too, but that range was 0.5 to 1.6, and it predicted the changes between one laboratory's films no better than assuming none. In–Zn and In–Ga–Zn oxides read 0.45 to 0.75, and no oxide of Hf or Zr could be checked. Other temperatures are nearly unchecked, and the cold values can be much lower still, as Si₃N₄'s was at 100 K.", "at_300_k_w_per_m_k": 0.937, "along_x_y_and_z_at_300_k_w_per_m_k": [0.936, 0.956, 0.92], "by_temperature_w_per_m_k": {"100 K": 0.447, "150 K": 0.638, "200 K": 0.772, "250 K": 0.867, "300 K": 0.937, "400 K": 1.03, "500 K": 1.08, "600 K": 1.12}}, "dielectric_response": {"method": "Perturbation theory in r²SCAN+rVV10 by our DFT code, on a shifted 2×2×2 mesh, with the ions' part from the harmonic modes at Γ. One soft mode can dominate that part in a cell.", "known_error": "These weren't themselves checked against measurements. In 356 oxide cells both constants were a median 2% above those of a method in VASP, whose static constant erred by about 25% against measured oxides. That one was 1.6 to 1.8 times too high for five of nine films with much La or Zr, and only 0.4 to 0.6 of the four highest measured constants, those of Nb₂O₅, SrTa₂O₆, LaLuO₃ and a bismuth borate.", "electronic_dielectric_constant": 3.03, "static_dielectric_constant": 8.03, "mean_born_charges_e": {"Al": 2.67, "B": 1.81, "Ca": 2.37, "N": -2.12, "O": -1.87, "Si": 3.07}}, "notes_on_the_results": {"caution": ["In this cell, as last relaxed in r²SCAN+rVV10 by our DFT code, boron has only two neighbours within 2 Å at 2 of 7 sites. The learned potential's fast quench often leaves such atoms, which a real glass needn't have. In r²SCAN+rVV10, cells with them typically have a harmonic mode at 1,800 to 2,100 cm⁻¹, which cells without them lack."]}, "run_times": ["r²SCAN+rVV10 relaxation, perturbation theory with a field and Allen–Feldman sums in our DFT code (98 atoms): 390 s on 16 vCPUs (AMD EPYC)."]}